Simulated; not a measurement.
{"formula": "EuAsO2I", "space_group": "P2_1/m", "property": "Bader charges", "method": {"name": "r²SCAN, with Bader's analysis of the density", "program": "our DFT code", "known_error": "In our tests on over 100 crystals, our DFT code's and VASP's mean charges of an element differed by 0.01 e in the median, and by about 0.3 e at most, in perchlorates, where our DFT code's match a calculation with all the electrons."}, "notes": ["Sites are numbered by element in the order of the structure's list, and are given only where an element's atoms differ by 0.05 e or more.", "A Bader charge is not an oxidation state: in a salt it's usually smaller, and in an alloy it also counts how the atoms share the space.", "Our own script averages the atoms' charges, and gives any maximum of the density on a bond between two like atoms of a non-metal or metalloid to those atoms.", "The values leave out spin–orbit coupling.", "The remaining notes are on the crystal's structure and ground state.", "r²SCAN can make the volume of a compound of divalent Eu 5% too small.", "r²SCAN puts europium's filled 4f states too high, so the real gap may be much wider than r²SCAN's.", "The ground state's two gaps alone don't show whether spin–orbit coupling has inverted the bands.", "With spin–orbit coupling a gap in r²SCAN is usually too narrow, unless the bands are inverted, so it needn't be nearer the real one than the gap without.", "r²SCAN can choose the wrong magnetic order, or give one to a crystal that really has none."], "caution": "The crystal's structure or ground state is in some doubt; see the notes after the results.", "values": {"mean_charges_e": {"Eu": 1.58, "As": 1.69, "O": -1.28, "I": -0.72}, "charges_of_unlike_sites_e": {"O1": -1.22, "O2": -1.33}, "mean_basin_volumes_Å3": {"Eu": 20.1, "As": 16.0, "O": 14.3, "I": 46.4}}, "structure": {"cell": {"a": 7.212, "b": 4.218, "c": 7.509, "beta": 103.45}, "sites": [["Eu", "2e", 0.0783, 0.25, 0.3169], ["As", "2e", 0.5883, 0.25, 0.3838], ["O", "2e", 0.4323, 0.25, 0.5454], ["O", "2e", 0.8254, 0.25, 0.5161], ["I", "2e", 0.2287, 0.25, 0.9341]], "relaxed_in": "r²SCAN", "starting_structure": "a calculated one from the Open Quantum Materials Database"}, "ground_state": {"method": "r²SCAN", "program": "our DFT code", "energy_above_hull_meV_per_atom": 85, "magnetic_order": "ferromagnetic", "kind_of_order_is_decided_in_this_method": false}, "notes_on_the_results": {"notes": ["The remaining notes are on the crystal's structure and ground state.", "The magnetic order is undecided, since the lowest states are too close to rank with confidence."]}, "run_times": {"this_property": ["Our DFT code, r²SCAN single point with Bader charges (10 atoms, 200 k-points, spin-polarised): 62 s on 16 vCPUs (Intel Xeon)."]}}